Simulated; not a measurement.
{"material": "amorphous Si₅₉Y₃₀Sr₁₁ oxide", "family": "silicate glasses and oxynitrides", "design": {"base": "Si", "second": "Y", "second_percent": 30, "third": "Sr", "third_percent": 11, "fourth": null, "fourth_percent": 0, "nitrogen": 0}, "nominal_atomic_percent": {"O": 63.5, "Si": 21.53, "Sr": 4.01, "Y": 10.95}, "method": "One cell of this glass, which learned potentials quenched from the melt and DFT then relaxed. One cell's values scatter about the glass's. Springs kept the hot anions from pairing. So fast a quench leaves more disorder than a real glass has, and the composition may really crystallise or unmix. VASP then calculated the cells in r²SCAN+rVV10 at one k-point, without spin. A cell counts as relaxed if no force is over 0.15 eV/Å. A learned potential proposes how the ions follow a strain or a field, and directions in which it slides are pinned. That can leave one cell's modulus a fifth too high. The moduli are Voigt's averages, an upper bound. Neighbours are counted within 1.32 times the cation's usual distance to its three nearest anions, and their means are over the cations. The mean bond length averages each kind of bond's median. The formation energy is from the elements' crystals and molecules, whose runs had their own cutoff and k-meshes, with no correction. The electrons' responses are plain r²SCAN's. The spectrum is of independent electrons on a finer mesh, with the empty bands raised by HSE06's shift. Tauc's line is fitted where α is 30,000 to 200,000 per cm, and no gap is given where it ends well below the cells' lowest transitions. The index is at 633 nm, from ε∞ in a finite field, with that spectrum's dispersion.", "check_against_measurements": {"summary": "Against measurements on dense films and bulk glasses of oxides and oxynitrides, this method's mean error, and its root-mean-square error in a change, were: density 1% low and 5% (45 cases); Young's modulus 18% low and 21% (29 cases); index 1% high and 3% (34 cases); dielectric constant κ 3% low and 37% (76 cases); Tauc gap 13% low and 23% (31 cases, and 1 with no value). Over amorphous materials of all sorts, they were 1% high and 2% for 50 bond lengths, and 1% high and 13% for 53 coordination numbers. No formation energy or thermal conductivity was compared.", "properties": {"density": {"bar": "met", "least_change_taken_as_resolved": "12%"}, "Young's modulus": {"bar": "missed, with an error in a change of 21% (23% among films), against a bar of 11% and 64% for predicting no change", "least_change_taken_as_resolved": "26%"}, "refractive index": {"bar": "missed, with an error in a change of 4.1% among films, against a bar of 3.5% and 19% for predicting no change", "least_change_taken_as_resolved": "7%"}, "dielectric constant κ": {"bar": "missed, with an error in a change of 37% (45% among films), against a bar of 15% and 90% for predicting no change", "least_change_taken_as_resolved": "45%"}, "Tauc gap": {"bar": "missed, with an error in a change of 23%, against a bar of 9% and 39% for predicting no change", "least_change_taken_as_resolved": "26%"}, "mean bond length": {"bar": "missed, with an error in a change of 2.7% among films, against a bar of 2% and 22% for predicting no change", "least_change_taken_as_resolved": "4%"}, "mean coordination number": {"bar": "missed, with an error in a change of 13% (15% among films), against a bar of 10% and 69% for predicting no change", "least_change_taken_as_resolved": "17%"}}}, "atoms_in_the_cell": {"O": 61, "Si": 21, "Sr": 4, "Y": 10}, "density_g_per_cm3": 3.387, "youngs_modulus_gpa": 72.498, "mean_coordination": 5.057, "mean_bond_length_angstrom": 2.034, "formation_energy_ev_per_atom": -3.286, "static_dielectric_constant": 8.283, "refractive_index": 1.646, "tauc_gap_ev": 6.569, "bulk_modulus_gpa": 44.056, "shear_modulus_gpa": 29.573, "electronic_dielectric_constant": 2.665, "hse06_gap_between_levels_at_gamma_ev": 6.037, "failures": [], "structure_from_the_learned_potential": {"cubic_cell_side_angstrom": 11.159, "positions_angstrom": {"O": [[5.365, 3.479, 2.471], [6.608, 4.24, 4.782], [0.574, 7.077, 0.506], [2.544, 8.277, 9.12], [8.432, 1.038, 0.364], [4.7, 6.952, 10.407], [8.215, 2.34, 6.481], [0.389, 3.497, 6.163], [3.914, 0.721, 6.498], [1.729, 5.074, 7.846], [10.374, 1.827, 4.63], [3.043, 4.57, 1.469], [0.643, 0.903, 6.674], [1.143, 10.436, 2.82], [10.325, 10.169, 5.472], [7.147, 6.369, 0.117], [5.901, 2.653, 7.94], [0.285, 9.227, 10.096], [6.98, 8.285, 6.427], [9.432, 3.043, 10.169], [0.695, 9.488, 7.516], [7.925, 1.264, 8.881], [3.599, 4.023, 9.314], [7.672, 9.831, 4.159], [5.058, 0.474, 10.951], [11.053, 1.365, 0.962], [2.15, 10.846, 9.468], [0.457, 4.304, 10.632], [10.342, 5.556, 6.872], [3.085, 3.049, 6.918], [3.048, 8.528, 3.401], [4.589, 2.538, 4.763], [9.571, 4.939, 1.036], [6.824, 2.88, 10.771], [9.191, 0.244, 2.7], [6.62, 0.404, 6.61], [9.311, 7.899, 7.568], [9.111, 2.756, 2.158], [1.83, 10.035, 5.317], [4.005, 5.32, 3.851], [9.231, 7.944, 10.728], [7.455, 5.832, 6.813], [6.904, 1.812, 3.646], [9.168, 5.53, 9.745], [1.221, 6.06, 5.483], [4.83, 0.239, 2.308], [10.508, 9.345, 1.214], [2.04, 1.948, 4.806], [5.717, 8.574, 0.985], [5.043, 9.875, 5.267], [6.297, 7.576, 4.065], [4.362, 5.411, 7.202], [3.259, 9.893, 0.691], [9.341, 4.87, 3.78], [0.508, 8.22, 3.961], [2.731, 1.273, 0.826], [4.932, 10.183, 8.107], [8.972, 7.722, 4.66], [7.265, 7.239, 8.965], [5.218, 6.017, 1.685], [0.343, 4.019, 2.556]], "Si": [[0.532, 2.046, 5.477], [3.406, 2.029, 5.691], [4.368, 4.838, 2.36], [10.74, 8.231, 0.074], [5.136, 10.725, 6.595], [7.485, 8.371, 4.847], [5.699, 7.035, 0.536], [3.941, 0.183, 0.946], [1.475, 9.471, 8.975], [8.269, 6.81, 10.195], [7.858, 7.317, 7.426], [10.016, 4.482, 10.692], [8.135, 2.098, 10.248], [3.246, 4.416, 7.789], [9.886, 4.184, 2.464], [7.108, 1.724, 7.513], [0.567, 10.515, 6.226], [5.913, 3.024, 4.011], [1.729, 9.338, 3.831], [9.572, 1.317, 1.582], [0.68, 5.028, 6.576]], "Sr": [[2.274, 6.071, 10.259], [5.991, 4.781, 9.17], [3.884, 1.475, 8.961], [1.619, 6.184, 3.119]], "Y": [[8.779, 4.363, 5.755], [10.744, 7.652, 6.033], [4.398, 9.188, 9.989], [6.405, 1.615, 1.404], [5.065, 9.282, 3.178], [8.476, 0.717, 4.86], [9.906, 9.396, 3.274], [5.456, 5.986, 5.406], [1.459, 3.08, 1.013], [1.121, 10.69, 0.656]]}}, "structure_relaxed_by_dft": {"cubic_cell_side_angstrom": 11.12, "positions_angstrom": {"O": [[5.318, 3.465, 2.471], [6.527, 4.281, 4.776], [0.593, 7.036, 0.621], [2.632, 8.295, 9.068], [8.437, 0.985, 0.297], [4.705, 6.892, 10.435], [8.174, 2.378, 6.419], [0.381, 3.491, 6.1], [3.871, 0.704, 6.509], [1.667, 5.049, 7.845], [10.349, 1.795, 4.552], [3.031, 4.595, 1.434], [0.619, 0.909, 6.644], [1.238, 10.419, 2.779], [10.272, 10.122, 5.459], [7.138, 6.287, 0.148], [5.868, 2.679, 7.898], [0.344, 9.091, 10.063], [7.002, 8.385, 6.467], [9.419, 3.006, 10.063], [0.698, 9.452, 7.498], [7.887, 1.24, 8.794], [3.527, 3.979, 9.339], [7.62, 9.8, 4.122], [5.126, 0.432, 10.894], [11.049, 1.353, 0.935], [2.074, 10.86, 9.446], [0.459, 4.312, 10.539], [10.262, 5.537, 6.831], [3.052, 3.038, 6.912], [3.051, 8.45, 3.407], [4.581, 2.507, 4.779], [9.513, 4.903, 0.972], [6.829, 2.859, 10.727], [9.134, 0.22, 2.655], [6.575, 0.433, 6.544], [9.302, 7.856, 7.604], [9.048, 2.716, 2.087], [1.812, 9.987, 5.297], [3.915, 5.263, 3.87], [9.226, 7.868, 10.752], [7.357, 5.885, 6.824], [6.9, 1.848, 3.647], [9.105, 5.497, 9.652], [1.204, 6.068, 5.484], [4.866, 0.243, 2.296], [10.499, 9.349, 1.206], [2.037, 1.933, 4.777], [5.791, 8.534, 1.012], [4.998, 9.824, 5.253], [6.244, 7.543, 4.131], [4.293, 5.409, 7.259], [3.309, 9.843, 0.668], [9.297, 4.843, 3.713], [0.485, 8.204, 3.917], [2.796, 1.279, 0.769], [4.948, 10.157, 8.092], [8.918, 7.687, 4.68], [7.22, 7.292, 8.995], [5.219, 6.023, 1.782], [0.331, 3.961, 2.469]], "Si": [[0.522, 2.037, 5.428], [3.381, 2.013, 5.692], [4.327, 4.825, 2.375], [10.733, 8.182, 0.121], [5.11, 10.689, 6.572], [7.439, 8.365, 4.872], [5.715, 6.984, 0.595], [3.994, 0.176, 0.921], [1.506, 9.441, 8.943], [8.241, 6.772, 10.183], [7.816, 7.351, 7.449], [9.974, 4.452, 10.591], [8.121, 2.06, 10.165], [3.179, 4.386, 7.813], [9.836, 4.142, 2.398], [7.069, 1.746, 7.448], [0.559, 10.479, 6.208], [5.876, 3.032, 4.011], [1.737, 9.294, 3.804], [9.558, 1.277, 1.532], [0.644, 5.011, 6.552]], "Sr": [[2.278, 6.101, 10.248], [5.942, 4.771, 9.172], [3.869, 1.457, 8.97], [1.546, 6.14, 3.088]], "Y": [[8.674, 4.426, 5.699], [10.705, 7.651, 6.029], [4.515, 9.126, 9.958], [6.455, 1.62, 1.414], [5.052, 9.245, 3.164], [8.452, 0.722, 4.828], [9.829, 9.337, 3.248], [5.314, 5.984, 5.425], [1.494, 3.072, 0.919], [1.165, 10.652, 0.625]]}}, "run_times": ["melt and quench on the learned potential PET-MAD-S 1.6 (with VASP's single points, to correct its pressure), 6 runs (96 to 104 atoms): 5,814 to 6,906 s each on 4 vCPUs (AMD EPYC).", "r²SCAN+rVV10 relaxation in VASP, 6 runs (96 to 104 atoms): 322 to 1,867 s each on 16 vCPUs (AMD EPYC, Intel Xeon).", "r²SCAN response to a field in VASP, 4 runs (96 to 104 atoms): 1,072 to 1,820 s each on 16 vCPUs (AMD EPYC, Intel Xeon).", "r²SCAN+rVV10 force constants in VASP, 4 runs (96 to 104 atoms): 803 to 1,236 s each on 16 vCPUs (AMD EPYC).", "r²SCAN+rVV10 elastic constants in VASP, 6 runs (96 to 104 atoms): 657 to 1,589 s each on 16 vCPUs (AMD EPYC, Intel Xeon).", "HSE06 levels in VASP, 4 runs (96 to 104 atoms): 234 to 418 s each on 16 vCPUs (AMD EPYC).", "r²SCAN optical spectrum in VASP, 4 runs (96 to 104 atoms): 538 to 1,116 s each on 16 vCPUs (AMD EPYC, Intel Xeon)."]}